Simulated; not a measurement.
{"formula": "TiTaMoIr", "space_group": "F-43m", "property": "relaxed structure and formation energy", "method": {"name": "r²SCAN", "program": "our DFT code", "known_error": "On alloys and other crystals with few anions or none in our tests, it missed measured formation enthalpies by 0.05 eV per atom and volumes by 1.5% on average. Its competing phases and elements may have used any of our builds. Put on one zero, their energies agreed within 0.13 meV per atom in nine of ten, but about one magnetic run in fifty ended in another state."}, "notes": ["A learned potential took the relaxation's first steps, and DFT finished it. No distortion of lower symmetry was looked for, except any that an order of spins or orbitals brings, so the crystal may be unstable against one.", "The values with spin–orbit coupling rest on a further run, with no atom moved. All the others leave it out. In our tests on six compounds, our DFT code and VASP differed by 0.01 eV per atom on average in the coupling's effect on the formation energy.", "The hull is built from a list of measured and predicted phases of these elements, in the same method. Most of those were relaxed by a learned potential and then loosely by DFT, which in a few left the potential's cell as it was.", "In our tests the cohesive energies of 22 transition metals missed by 0.4 eV per atom on average, and a compound carries its elements' errors in proportion.", "The states at the Fermi level are averaged over about 0.1 eV.", "The formation energy is relative to ω-Ti (lower in r²SCAN than its usual form), bcc Ta, bcc Mo and fcc Ir.", "Our list of phases has no other structure of this formula, so none was compared."], "values": {"formation_energy_eV_per_atom": -0.647, "energy_above_hull_meV_per_atom": 0, "cohesive_energy_eV_per_atom": 7.0, "band_gap_eV": 0.0, "states_at_fermi_level_per_eV_per_atom": 0.25, "unenhanced_sommerfeld_coefficient_mJ_per_K2_per_mol_of_atoms": 0.59, "density_g_per_cm3": 13.7, "volume_Å3_per_atom": 15.67, "magnetic_order": "none", "formation_energy_with_spin_orbit_eV_per_atom": -0.658, "band_gap_with_spin_orbit_eV": 0.0, "states_at_fermi_level_with_spin_orbit_per_eV_per_atom": 0.23, "dimensions_of_bonding": 3, "is_polar": false, "nearest_neighbours_Å": {"Ta–Ir": 2.73, "Ta–Mo": 2.73, "Ti–Mo": 2.73}, "neighbours": {"Ti": "4 Mo at 2.73 Å, 4 Ir at 2.73 Å and 6 Ta at 3.15 Å", "Ta": "4 Mo at 2.73 Å, 4 Ir at 2.73 Å and 6 Ti at 3.15 Å", "Mo": "4 Ta at 2.73 Å, 4 Ti at 2.73 Å and 6 Ir at 3.15 Å", "Ir": "4 Ta at 2.73 Å, 4 Ti at 2.73 Å and 6 Mo at 3.15 Å"}, "lowest_mixture_of_other_formulas": [{"formula": "Ti4MoIr3", "space_group": "I4/mmm", "share_of_atoms": 0.5, "formation_energy_eV_per_atom": -0.863, "structure_is_from": "Alexandria"}, {"formula": "Ta6Mo5Ir", "space_group": "Immm", "share_of_atoms": 0.25, "formation_energy_eV_per_atom": -0.337, "structure_is_from": "Alexandria"}, {"formula": "Ta3Mo2Ir", "space_group": "Cmmm", "share_of_atoms": 0.25, "formation_energy_eV_per_atom": -0.417, "structure_is_by_analogy": true}], "energy_above_that_mixture_meV_per_atom": -27}, "structure": {"cell": {"a": 6.305}, "sites": [["Ti", "4a", 0, 0, 0], ["Ta", "4b", 0.5, 0.5, 0.5], ["Mo", "4c", 0.25, 0.25, 0.25], ["Ir", "4d", 0.75, 0.75, 0.75]], "relaxed_in": "r²SCAN", "before_relaxation": {"source": "a calculated one from the Open Quantum Materials Database", "space_group": "F-43m", "cell": {"a": 6.329}, "sites": [["Ti", "4a", 0, 0, 0], ["Ta", "4b", 0.5, 0.5, 0.5], ["Mo", "4c", 0.25, 0.25, 0.25], ["Ir", "4d", 0.75, 0.75, 0.75]]}}, "notes_on_the_results": {"notes": ["No lower state came from starting with parallel spins.", "It has no gap, as the valence and conduction bands overlap, by at least 0.67 eV.", "With spin–orbit coupling it has no gap, as the valence and conduction bands overlap by at least 0.40 eV. Without it there is none, as they overlap by at least 0.67 eV. The two overlaps come from different k-points, so a change in them needn't all be the coupling's."]}, "run_times": {"relaxation_and_ground_state": ["The learned potential PET-MAD, first guess at the structure, which DFT may not use (4 atoms): 12 s on 4 vCPUs (Intel Xeon).", "Our DFT code, r²SCAN single point, 4 runs (4 atoms): from 7 s (8×8×8 k-mesh, light settings) to 11 s (8×8×8 k-mesh, spin-polarised, light settings) on 4 vCPUs (Intel Xeon), summing to 37 s.", "Our DFT code, r²SCAN relaxation, 2 runs (4 atoms): 13 s (9×9×9 k-mesh, 5 steps) and 27 s (15×15×15 k-mesh, 4 steps) on 4 vCPUs (Intel Xeon).", "Our DFT code, r²SCAN single point with band energies, 3 runs (4 atoms, 9×9×9 k-mesh): from 9 s (bands at 132 k-points) to 28 s (bands at 378 k-points) on 4 vCPUs (Intel Xeon), summing to 46 s.", "Our DFT code, r²SCAN single point with density of states (4 atoms, 13×13×13 k-mesh): 17 s on 4 vCPUs (Intel Xeon).", "Our DFT code, r²SCAN+SOC single point with density of states (4 atoms, 13×13×13 k-mesh): 21 s on 16 vCPUs (Intel Xeon).", "Our DFT code, r²SCAN+SOC single point with band energies (4 atoms, 13×13×13 k-mesh, bands at 11 k-points): 37 s on 4 vCPUs (Intel Xeon).", "Together these used 18 vCPU-minutes."]}}